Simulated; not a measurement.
{"formula": "C18H16N4Pt", "space_group": "C2/c", "property": "orbital make-up of the electronic states", "method": {"name": "r²SCAN+rVV10, with Löwdin's projections of the states", "program": "our DFT code", "known_error": "In our tests on 61 crystals, our DFT code and VASP agreed within 0.05 eV on a centre and 1 point on a share nine times in ten, but another choice of orbitals often changes a share by 10 to 60% of itself, and typically moves a centre by 0.1 eV, or by 0.3 for an early metal's d and 0.7 for a metal's p."}, "notes": ["Our DFT code projects the states on free atoms' orbitals, made orthogonal by Löwdin's method, and our own script averages over energy, so counts and shares are approximate.", "A shell's centre is the mean energy of the middle 80% of its filled states, over all its element's atoms, and its marks are the means around their 10% and 90% points. Its count includes its share of the bonds, so a formally empty shell has one too.", "What a shell has below the lowest energy that is counted, as in the 2s bands of N, O and F, is left out, so its count can be short.", "Energies are from the valence-band top, and states are counted down to −12 eV. A shell may have gaps between its marks, so its centre is a mean and needn't be a level. Weight in a distant band can pull a mark far out, and the centre too.", "The shares of the highest filled and the lowest empty state are means over any states that are degenerate with them. Those within 0.3 eV can differ, since a flatter band nearby can outweigh that state.", "The rest of the states lies in shells that aren't named, such as most elements' outer s, or in no orbital, as between the atoms. Most metals' empty p shells aren't projected on, so their neighbours' counts and shares take in part of that weight.", "These states are calculated without spin–orbit coupling, which would split Pt 5d.", "The remaining notes are on the crystal's structure and ground state.", "In a crystal of molecules, the gap in r²SCAN+rVV10 was typically 35 to 45% narrower than by G₀W₀ in our tests."], "values": {"filled_shells": {"N 2p": {"electrons_per_atom": 3.6, "centre_eV": -3.25, "lower_mark_eV": -8.0, "upper_mark_eV": -0.8}, "H 1s": {"electrons_per_atom": 0.7, "centre_eV": -5.26, "lower_mark_eV": -9.7, "upper_mark_eV": -2.8}, "Pt 5d": {"electrons_per_atom": 8.3, "centre_eV": -2.56, "lower_mark_eV": -6.9, "upper_mark_eV": -0.7}, "C 2p": {"electrons_per_atom": 2.8, "centre_eV": -4.5, "lower_mark_eV": -8.8, "upper_mark_eV": -1.2}}, "shares_within_0.3_eV_of_the_valence_band_top_percent": {"C 2p": 69, "N 2p": 18, "Pt 5d": 8, "H 1s": 2, "the rest": 3}, "shares_within_0.3_eV_of_the_conduction_band_bottom_percent": {"C 2p": 73, "N 2p": 21, "H 1s": 2, "Pt 5d": 1, "the rest": 4}, "shares_of_the_highest_filled_state_percent": {"C 2p": 82, "N 2p": 13, "Pt 5d": 3, "H 1s": 2, "the rest": 1}, "shares_of_the_lowest_empty_state_percent": {"C 2p": 69, "N 2p": 24, "H 1s": 2, "Pt 5d": 1, "the rest": 4}}, "structure": {"cell": {"a": 14.481, "b": 11.023, "c": 9.885, "beta": 107.29}, "sites": [["N", "8f", 0.0656, 0.1725, 0.3796], ["N", "8f", 0.168, 0.3439, 0.1085], ["H", "8f", 0.0184, 0.4662, 0.9127], ["H", "8f", 0.0648, 0.2422, 0.8663], ["H", "8f", 0.0956, 0.3381, 0.6011], ["H", "8f", 0.1108, 0.4665, 0.8233], ["H", "8f", 0.1718, 0.1258, 0.0679], ["H", "8f", 0.1782, 0.3594, 0.5049], ["H", "8f", 0.2164, 0.2875, 0.6744], ["H", "8f", 0.2197, 0.0762, 0.6839], ["Pt", "4e", 0, 0.333, 0.25], ["C", "8f", 0.0352, 0.1584, 0.8135], ["C", "8f", 0.0355, 0.064, 0.3179], ["C", "8f", 0.0367, 0.4889, 0.8173], ["C", "8f", 0.0714, 0.0473, 0.8827], ["C", "8f", 0.1056, 0.3372, 0.1599], ["C", "8f", 0.1291, 0.1765, 0.5085], ["C", "8f", 0.1412, 0.042, 0.0165], ["C", "8f", 0.1574, 0.297, 0.5764], ["C", "8f", 0.1681, 0.0688, 0.5794]], "relaxed_in": "r²SCAN+rVV10", "starting_structure": "a measured one from the Crystallography Open Database"}, "ground_state": {"method": "r²SCAN+rVV10", "program": "our DFT code", "energy_above_hull_meV_per_atom": 189, "magnetic_order": "none"}, "notes_on_the_results": {"notes": ["The remaining notes are on the crystal's structure and ground state.", "Its volume ends 7% smaller than in the measured structure from which it began. The calculation leaves out thermal and zero-point expansion."]}, "run_times": {"this_property": ["Our DFT code, r²SCAN+rVV10 single point with density of states (78 atoms, 3×3×3 k-mesh, 294-point k-mesh for the density of states): 3.8 min on 16 vCPUs (Intel Xeon)."]}}